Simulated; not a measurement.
{"molecule": "W(PF3)", "what": "How (trifluorophosphine)tungsten ionises, takes up an electron and breaks into ions, in the gas", "formula": "F3PW", "ligands": {"PF3": "trifluorophosphine"}, "about": "Each species is calculated as one molecule in vacuum, in its lowest form found. Molecules are chosen to fill series, and some have never been made.", "series": ["The ions of M(PF3), in the gas", "The ions of WL (L neutral), in the gas", "The ions of W(PF3)ₙ, in the gas", "Ions by the loss of PF3 from M(PF3), in the gas", "Ions by the loss of L from WL (L neutral), in the gas", "Ions by the loss of PF3 from W(PF3)ₙ, in the gas"], "method": {"program": "PySCF 2.15.1, with density fitting. Our own code converges most of its orbitals, by direct minimisation, moves the atoms, and does some of its sums in a faster order.", "structures": "Relaxed in ωB97X-D3(BJ) and def2-TZVP (def2-SVP on C and H past 12 atoms), with core potentials beyond Kr, and with diffuse s and p functions for an anion. Differences of its forces gave the harmonic vibrations. Hirshfeld's charges and spins rest on spherical, spin-restricted Hartree–Fock atoms in their ground configurations, with fractional fillings.", "search": "A neutral's shapes, conformers and spins were searched with the learned potential OrbMol-v2, and then with DFT. Each ion was relaxed in its likely spins, first in def2-SVP, from the neutral's structure, from forms that the potential proposed and, with up to 8 atoms, from stretched and bent ones. It's the lowest form that any start reached, even if its bonds changed. Other isomers weren't searched for, and may lie lower.", "energies": "Differences of single points on those structures, with all electrons and scalar relativity (X2C), in x2c-TZVPPall with diffuse s, p and d functions (on H, x2c-TZVPall with a diffuse s). Each electronic state is the lowest found in ωB97X-D3(BJ), and the other methods start from it. Open shells are unrestricted, and so is a singlet where that was found to lower it. The main method is ωB97M-V, whose VV10 term is added after convergence, and B2GP-PLYP is a double hybrid. Each species has the spin that is lowest in ωB97M-V, unless all three other functionals put another lower. PBE0, and r²SCAN more so, tend to spread a hole or an extra electron too widely, which makes such ions too stable. An anion counts only if it holds its electron, in ωB97M-V and at its own structure, since the energy of one that doesn't depends on the basis.", "CCSD(T)": "On BHandHLYP's determinant of the same state, in x2c-QZVPPall with diffuse s to f functions (on H, x2c-TZVPPall with diffuse s and p). The empty orbitals are cut to the natural ones with fillings over about 10⁻⁴, and MP2 adds the rest. The valence is correlated, with the outer core of groups 1 to 12 and the filled d shell of groups 13 and 14. It isn't extrapolated to a complete basis.", "shared_terms": "Every method's value includes the same spin–orbit shift, from two-component X2C with Boettger's screening, in a split-valence basis, with 30% exact and 70% non-collinear Slater exchange, whose spin part is scaled where a transition metal's spin would otherwise change. In tests that scaling itself lowered a state by up to 0.14 eV (2% of an ionisation energy), and which states had it isn't recorded. The shift can also miss much of a degenerate level's lowering, which matters most in small radicals of heavy metals. Adiabatic values and thresholds are for 0 K, with the same unscaled zero-point energies. Vertical ones have none. An affinity is positive where the anion lies below the neutral.", "neutrals_whose_search_was_refined_in_PBE0-D3(BJ)_in_dft": ["PF3"]}, "checks_against_measurements": ["On 24 measured vertical ionisation energies of transition metals' compounds (d⁰ and d¹⁰ halides and oxides, metallocenes and two carbonyls), ωB97M-V is off by a mean of 0.22 eV (2.3%), which passes the limit of 5% that was set beforehand, as do its trends. It had no case like this one, so this counts as unchecked.", "On 23 measured adiabatic ionisation energies of transition metals' compounds (small oxides, carbonyls, Cp compounds and three monofluorides), ωB97M-V is off by a mean of 0.22 eV (2.9%), which passes the limit of 5% that was set beforehand, as do its trends. It had no case like this one, so this counts as unchecked.", "On 36 measured adiabatic electron affinities of transition metals' compounds (mostly oxides and carbonyls, with only two halides), ωB97M-V is off by a mean of 0.20 eV (9.8%), which passes the limit of 12% that was set beforehand, as do its trends. It had no case like this one, so this counts as unchecked.", "On 14 measured vertical detachment energies (two thirds of them of metal halides' closed-shell anions), ωB97M-V is off by a mean of 0.13 eV (2.7%), but that is too few to judge. It gave no value for 1 more. Its mean signed error is -2.0%, and its largest is 0.22 eV. Its differences between related molecules are 17% off, and 5 of the 5 that are clearly not zero have the right sign. The other methods' mean errors are PBE0-D3(BJ) 11.1% on 14, r²SCAN-D4 15.0% on 14, B2GP-PLYP-D3(BJ) 5.4% on 14, CCSD(T) 1.2% on 14.", "On 16 measured thresholds of dissociative ionisation (of halomethanes, three hydrides and three carbonyls), ωB97M-V is off by a mean of 0.25 eV (2.1%), which passes the limit of 3% that was set beforehand, as do its trends. It had no case like this one, so this counts as unchecked.", "Vertical affinities and the other thresholds have no check of their own."], "check_of_the_search": "120 of these molecules, of up to 25 atoms, were drawn at random and calculated again from other starts, with twice the search. Of 63 main-group ones, 59 kept their ionisation energies and adiabatic affinity within 0.05 eV (about 0.5% of an ionisation energy), and in 1 a value changed by over 0.2 eV or only one search found the ion. Of 57 with a transition metal, 54 kept their ionisation energies and adiabatic affinity within 0.05 eV (about 0.5% of an ionisation energy), and in none a value changed by over 0.2 eV or only one search found the ion.", "check_in_a_second_code": "Psi4 1.11 repeated ωB97M-V's single points for 56 small molecules drawn at random, from its own first guess and with no search for the electronic state. Of 99 adiabatic ionisation energies and affinities, 88 agree within 0.02 eV (about 0.2% of an ionisation energy, or 1% of an affinity), and 9 differ by over 0.1 eV. In 8 of those Psi4's total energies are the higher, as they would be if it stopped in a higher state. The median difference is 0.3 meV. ", "doubts": ["Some of these results are doubtful; see the notes after them."], "ionisation": {"vertical_ionisation_energy": {"eV": {"ωB97M-V": 7.17, "PBE0-D3(BJ)": 7.34, "r²SCAN-D4": 7.37, "B2GP-PLYP-D3(BJ)": 7.34, "CCSD(T)": 7.33}, "agreement": "They agree on its sign, and span 0.20 eV (3% of ωB97M-V's).", "of_which_eV": {"spin–orbit": 0.34}}, "adiabatic_ionisation_energy": {"eV": {"ωB97M-V": 6.7, "PBE0-D3(BJ)": 6.87, "r²SCAN-D4": 6.95, "B2GP-PLYP-D3(BJ)": 6.85, "CCSD(T)": 6.8}, "agreement": "They agree on its sign, and span 0.25 eV (4% of ωB97M-V's).", "of_which_eV": {"zero-point": 0.03, "spin–orbit": 0.36}}, "the_ion's_relaxation_from_the_neutral's_structure_in_ωB97M-V_eV": -0.52, "the_orbital_that_is_emptied_in_ωB97M-V": {"percent_on": {"W 5d": 71, "P 3p": 17, "F 2p": 6, "beyond the free atoms' filled and partly filled shells": 5}, "rms_radius_Å": 1.6, "without_that_electron_it_is_a": "sextet"}}, "attachment": {"vertical_electron_affinity": {"eV": {"ωB97M-V": 1.25, "PBE0-D3(BJ)": 1.03, "r²SCAN-D4": 1.01, "B2GP-PLYP-D3(BJ)": 1.16, "CCSD(T)": 1.36}, "agreement": "They agree on its sign, and span 0.35 eV (28% of ωB97M-V's).", "of_which_eV": {"spin–orbit": -0.21}}, "adiabatic_electron_affinity": {"eV": {"ωB97M-V": 1.57, "PBE0-D3(BJ)": 1.28, "r²SCAN-D4": 1.32, "B2GP-PLYP-D3(BJ)": 1.72, "CCSD(T)": 1.76}, "agreement": "They agree on its sign, and span 0.48 eV (31% of ωB97M-V's).", "of_which_eV": {"zero-point": 0.02, "spin–orbit": -0.04}}, "anion's_vertical_detachment_energy": {"eV": {"ωB97M-V": 2.12, "PBE0-D3(BJ)": 1.98, "r²SCAN-D4": 1.88, "B2GP-PLYP-D3(BJ)": 2.17, "CCSD(T)": 2.37}, "agreement": "They agree on its sign, and span 0.49 eV (23% of ωB97M-V's)."}, "the_ion's_relaxation_from_the_neutral's_structure_in_ωB97M-V_eV": -0.13, "the_extra_electron's_orbital_in_the_relaxed_anion_in_ωB97M-V": {"percent_on": {"W 6s": 52, "W 5d": 32, "P 3p": 4, "beyond the free atoms' filled and partly filled shells": 7}, "rms_radius_Å": 2.0, "without_that_electron_it_is_a": "triplet"}}, "breaking": {"a_threshold_is": "The least energy that an electron has to bring, for two parts at rest in their lowest forms. An ion can appear later than that, since no barrier or rate of breaking is calculated, and attachment happens only at the molecule's resonances, which aren't calculated either. A negative threshold means that the step gives out energy. To break a bond into neutrals or an ion pair, an electron usually has to excite the molecule first, which can take several eV more than the energy given. Only the breaks that are listed were calculated, and another, such as one within a ligand or the loss of H2 or HX, may need less.", "breaks": [{"parts": [{"species": "W", "name": "tungsten atom", "spins": {"W": "septet", "W⁺": "sextet", "W⁻": "sextet"}, "in_ωB97M-V_eV": {"adiabatic ionisation energy": 7.57, "adiabatic electron affinity": 1.06}}, {"species": "PF3", "name": "phosphorus trifluoride", "spins": {"PF3": "singlet", "PF3⁺": "doublet", "PF3⁻": "doublet"}, "in_ωB97M-V_eV": {"adiabatic ionisation energy": 11.4, "adiabatic electron affinity": -0.36}}], "thresholds": [{"bond dissociation energy at 0 K": "W(PF3) → W + PF3", "eV": {"ωB97M-V": 0.79, "PBE0-D3(BJ)": 1.01, "r²SCAN-D4": 1.08, "B2GP-PLYP-D3(BJ)": 1.16, "CCSD(T)": 0.86}, "agreement": "They agree on its sign, and span 0.37 eV (47% of ωB97M-V's).", "of_which_eV": {"zero-point": -0.03, "spin–orbit": 0.41}}, {"dissociative ionisation": "e⁻ + W(PF3) → W⁺ + PF3 + 2 e⁻", "eV": {"ωB97M-V": 8.36, "PBE0-D3(BJ)": 8.83, "r²SCAN-D4": 9.0, "B2GP-PLYP-D3(BJ)": 8.68, "CCSD(T)": 8.5}, "agreement": "They agree on its sign, and span 0.64 eV (8% of ωB97M-V's).", "of_which_eV": {"zero-point": -0.03, "spin–orbit": 0.11}, "dissociation_energy_of_W(PF3)⁺_into_these_in_ωB97M-V_eV": 1.66}, {"dissociative ionisation": "e⁻ + W(PF3) → W + PF3⁺ + 2 e⁻", "eV": {"ωB97M-V": 12.19, "PBE0-D3(BJ)": 12.19, "r²SCAN-D4": 12.1, "B2GP-PLYP-D3(BJ)": 12.41, "CCSD(T)": 12.2}, "agreement": "They agree on its sign, and span 0.31 eV (3% of ωB97M-V's).", "of_which_eV": {"zero-point": 0.0, "spin–orbit": 0.41}, "dissociation_energy_of_W(PF3)⁺_into_these_in_ωB97M-V_eV": 5.49}, {"dissociative attachment": "e⁻ + W(PF3) → W⁻ + PF3", "eV": {"ωB97M-V": -0.27, "PBE0-D3(BJ)": 0.25, "r²SCAN-D4": 0.39, "B2GP-PLYP-D3(BJ)": 0.15, "CCSD(T)": -0.23}, "agreement": "They disagree on its sign, and span 0.66 eV (244% of ωB97M-V's).", "of_which_eV": {"zero-point": -0.03, "spin–orbit": 0.39}, "dissociation_energy_of_W(PF3)⁻_into_these_in_ωB97M-V_eV": 1.3}, {"dissociative attachment": "e⁻ + W(PF3) → W + PF3⁻", "eV": {"ωB97M-V": 1.15, "PBE0-D3(BJ)": 1.22, "r²SCAN-D4": 1.25, "B2GP-PLYP-D3(BJ)": 1.5, "CCSD(T)": 1.31}, "agreement": "They agree on its sign, and span 0.35 eV (30% of ωB97M-V's).", "of_which_eV": {"zero-point": -0.11, "spin–orbit": 0.41}, "dissociation_energy_of_W(PF3)⁻_into_these_in_ωB97M-V_eV": 2.73}, {"ion pair": "e⁻ + W(PF3) → W⁺ + PF3⁻ + e⁻", "eV": {"ωB97M-V": 8.73, "PBE0-D3(BJ)": 9.03, "r²SCAN-D4": 9.17, "B2GP-PLYP-D3(BJ)": 9.02, "CCSD(T)": 8.94}, "agreement": "They agree on its sign, and span 0.44 eV (5% of ωB97M-V's).", "of_which_eV": {"zero-point": -0.11, "spin–orbit": 0.11}}]}], "notes": ["In ωB97M-V the lowest dissociative ionisation here is e⁻ + W(PF3) → W⁺ + PF3 + 2 e⁻, at 8.36 eV. It's the lowest in the other methods too.", "In ωB97M-V the lowest dissociative attachment here is e⁻ + W(PF3) → W⁻ + PF3, at -0.27 eV. It's the lowest in the other methods too."]}, "structures": [{"species": "W(PF3)", "spin": "quintet", "⟨S²⟩_in_ωB97M-V": 6.04, "spins_relaxed": ["singlet", "triplet", "quintet", "septet"], "electronic_energies_of_other_low_spins_over_this_one_eV": {"septet": {"ωB97M-V": -0.08, "PBE0-D3(BJ)": 0.02, "r²SCAN-D4": 0.05, "B2GP-PLYP-D3(BJ)": 0.15}, "triplet": {"ωB97M-V": 0.13, "PBE0-D3(BJ)": 0.44, "r²SCAN-D4": 0.4, "B2GP-PLYP-D3(BJ)": 0.22, "note": "This is a mixture of spins (⟨S²⟩ is 2.42 in ωB97M-V), so the pure triplet's gap may differ much."}, "singlet": {"ωB97M-V": 0.23, "PBE0-D3(BJ)": 0.53, "r²SCAN-D4": 0.45, "B2GP-PLYP-D3(BJ)": 0.26, "note": "This is a mixture of spins (⟨S²⟩ is 1.07 in ωB97M-V), so the pure singlet's gap may differ much."}}, "starts_relaxed": {"by the learned potential": 112, "by DFT": 20}, "in_ωB97X-D3(BJ)": {"parts": [{"part": "W", "count": 1, "Hirshfeld_charge_e": 0.12, "Hirshfeld_spin": 3.85}, {"part": "PF3", "count": 1, "distances_Å": {"W–P": 2.232}, "Hirshfeld_charge_e": -0.12, "Hirshfeld_spin": 0.15}], "zero_point_energy_eV": 0.266, "harmonic_wavenumbers_cm⁻¹": "82 174 269 328 340 539 817 855 890", "atoms_Å": "W 0.000 0.000 0.000; F -2.922 1.672 0.502; P -2.189 0.413 -0.127; F -3.184 -0.638 0.498; F -2.827 0.590 -1.556"}}, {"species": "W(PF3)⁺", "spin": "sextet", "⟨S²⟩_in_ωB97M-V": 8.76, "spins_relaxed": ["doublet", "quartet", "sextet"], "starts_relaxed": {"by the learned potential": 30, "by DFT": 8}, "in_ωB97X-D3(BJ)": {"parts": [{"part": "W", "count": 1, "Hirshfeld_charge_e": 0.62, "Hirshfeld_spin": 4.71}, {"part": "PF3", "count": 1, "distances_Å": {"W–P": 2.409}, "Hirshfeld_charge_e": 0.38, "Hirshfeld_spin": 0.29}], "zero_point_energy_eV": 0.293, "harmonic_wavenumbers_cm⁻¹": "153 154 211 360 362 518 955 1008 1008", "atoms_Å": "W 0.000 0.000 0.000; F -2.872 1.680 0.526; P -2.368 0.408 -0.161; F -3.271 -0.675 0.436; F -2.917 0.556 -1.583"}}, {"species": "W(PF3)⁻", "spin": "doublet", "⟨S²⟩_in_ωB97M-V": 0.8, "spins_relaxed": ["doublet", "quartet", "sextet"], "electronic_energies_of_other_low_spins_over_this_one_eV": {"quartet": {"ωB97M-V": 0.03, "PBE0-D3(BJ)": -0.03, "r²SCAN-D4": 0.02, "B2GP-PLYP-D3(BJ)": 0.3}}, "starts_relaxed": {"by the learned potential": 30, "by DFT": 9}, "in_ωB97X-D3(BJ)": {"parts": [{"part": "W", "count": 1, "Hirshfeld_charge_e": -0.43, "Hirshfeld_spin": 1.04}, {"part": "PF3", "count": 1, "distances_Å": {"W–P": 2.13}, "Hirshfeld_charge_e": -0.57, "Hirshfeld_spin": -0.04}], "zero_point_energy_eV": 0.246, "harmonic_wavenumbers_cm⁻¹": "121 127 302 338 353 541 679 684 819", "atoms_Å": "W 0.000 0.000 0.000; F -2.916 1.555 0.447; P -2.101 0.295 -0.198; F -3.221 -0.766 0.336; F -2.871 0.464 -1.627"}}], "notes_on_the_results": {"doubts": ["The spin–orbit shift, which is only rough for a transition metal's ions, is 0.41 eV for W(PF3) → W + PF3 (and over 0.3 eV for the vertical ionisation energy, the adiabatic ionisation energy and 3 more thresholds).", "The methods disagree on the spin of W(PF3): the septet is lower in ωB97M-V, by up to 0.08 eV. The relaxed W(PF3) is taken as the quintet in every method.", "The triplet of W(PF3) lies too close to its quintet to be sure of its spin.", "The methods disagree on the spin of W(PF3)⁻: the quartet is lower in PBE0-D3(BJ), by up to 0.03 eV. The relaxed W(PF3)⁻ is taken as the doublet in every method.", "In the reference determinant of B2GP-PLYP-D3(BJ), W(PF3)⁻ is a mixture of spins (⟨S²⟩ is 1.01, against 0.75 for a pure doublet), which makes B2GP-PLYP-D3(BJ) less sure.", "The quintet of W lies too close to its septet to be sure of its spin.", "In the reference determinant of CCSD(T), W(PF3)⁻ at the neutral's structure is a mixture of spins (⟨S²⟩ is 4.11, against 3.75 for a pure quartet), which makes CCSD(T) and B2GP-PLYP-D3(BJ) less sure.", "In the reference determinant of CCSD(T), W(PF3) at the anion's structure is a mixture of spins (⟨S²⟩ is 2.27, against 2.00 for a pure triplet), which makes CCSD(T) and B2GP-PLYP-D3(BJ) less sure.", "The run of W(PF3) at the anion's structure with spin–orbit coupling didn't converge in its own spin, so its values lack that shift."]}, "run_times": ["search over shapes, conformers and spins, with the learned potential OrbMol-v2 (5 atoms): 32 s on 4 vCPUs (AMD EPYC).", "ωB97X-D3(BJ) relaxations of a neutral species, with its vibrations, and its single points in four functionals and with spin–orbit coupling, and its ions at that structure, its Hartree–Fock orbitals and its dipole in small fields, in PySCF (5 atoms): 2,051 s on 8 vCPUs (AMD EPYC).", "CCSD(T) in a quadruple-zeta basis, in PySCF, 6 runs (5 atoms): 571 to 1,885 s each on 16 vCPUs (AMD EPYC).", "search over the ions' shapes, conformers and spins, with the learned potential OrbMol-v2, 2 runs (4 to 5 atoms): 19 to 23 s each on 4 vCPUs (AMD EPYC).", "ωB97X-D3(BJ) relaxations of a cation, with its vibrations, and its single points in four functionals and with spin–orbit coupling, in PySCF (5 atoms): 336 s on 8 vCPUs (AMD EPYC).", "ωB97X-D3(BJ) relaxations of an anion, with its vibrations, and its single points in four functionals and with spin–orbit coupling, in PySCF (5 atoms): 2,495 s on 8 vCPUs (AMD EPYC).", "ωB97X-D3(BJ) relaxations of a neutral species, with its vibrations, and its single points in four functionals and with spin–orbit coupling, and its ions at that structure, its Hartree–Fock orbitals and its dipole in small fields, in PySCF, 2 runs (1 to 4 atoms): 63 to 130 s each on 4 vCPUs (AMD EPYC).", "CCSD(T) in a quadruple-zeta basis, in PySCF, 3 runs (1 atoms): 53 to 64 s each on 4 vCPUs (AMD EPYC).", "ωB97X-D3(BJ) relaxations of a cation, with its vibrations, and its single points in four functionals and with spin–orbit coupling, in PySCF, 2 runs (1 to 4 atoms): 51 to 135 s each on 4 vCPUs (AMD EPYC, Intel Xeon).", "ωB97X-D3(BJ) relaxations of an anion, with its vibrations, and its single points in four functionals and with spin–orbit coupling, in PySCF, 2 runs (1 to 4 atoms): 90 to 226 s each on 4 vCPUs (AMD EPYC).", "CCSD(T) in a quadruple-zeta basis, in PySCF, 3 runs (4 atoms): 95 to 229 s each on 8 vCPUs (AMD EPYC)."]}